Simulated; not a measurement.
{"conductor": "CuAl2 (θ phase)", "boundary": "(112)[1-10] symmetric tilt boundary", "disorientation_deg": 59, "guest": "H as an interstitial", "series": ["The resistance that guests add to the (112)[1-10] symmetric tilt boundary of CuAl2 (θ phase)", "The resistance that H adds to conductors' grain boundaries"], "method": "Landauer transmission at zero bias between two semi-infinite perfect crystals, from plane-wave PAW DFT in our DFT code, in r²SCAN, PBEsol and LAK (the meta-GGA of Lebeda, Aschebrock and Kümmel), all on one structure. The junction's potential comes from a slab of 276 atoms, with about 15 Å or more of each crystal, k-points that span 38 Å or more, a Gaussian smearing of 0.1 eV and no search for lower electronic states. Each crystal's potential comes from a bulk run of its own. The plane waves fade out smoothly around 510 eV in r²SCAN, 480 eV in PBEsol and 570 eV in LAK. The conductance per area, G, is averaged over the electrons' energies at 300 K, with the atoms at rest, and is summed over 504 inequivalent k-points in r²SCAN, which the program refined. With G₁ and G₂ the perfect crystals' ballistic conductances, the specific resistance is 1/G − (1/G₁ + 1/G₂)/2, a formula that takes the arriving electrons' directions to be randomised. 1 fΩ m² is 10⁻¹⁵ Ω m². Those sizes and methods are of the cell with 1.21 guests per nm². The clean boundary has the same cutoffs, in its own repeat.", "structure_found_by": "The clean boundary is flat, ordered and at 0 K. 14,672 trials on interatomic potentials, ranked by the learned potential PET-MAD, proposed its forms, at the crystal's own composition. r²SCAN relaxed the best in a periodic bicrystal, whose boundaries are about 12 Å apart, and this is the lowest that ended soundly, or the simplest that ties with it. It was then set between two perfect crystals at r²SCAN's lattice, which were held at the offset of that bicrystal's grains, and r²SCAN relaxed the 18 Å between them again, in a slab with about 7 Å or more of each. At 1.21 guests per nm², a learned potential proposed the guest's sites, r²SCAN relaxed 12 of them, and the lowest sound one was taken. Every cell was relaxed as a bicrystal with guests at one of its two boundaries, whose grains could part and slide, and then between perfect crystals as the clean one was. The guests are an ordered array, and not a random one. The dilute guest had no moment over 0.1 μB, so no cell has spin.", "tests": "On 15 ordered grain boundaries in 11 conductors, 25 Å of each crystal in the slab changed the resistance by at most 0.5%. Relaxing a region about 10 Å thicker around each of those boundaries changed its resistance by at most 2%. As a second code, SIESTA with TBtrans repeated 200 of our smaller ordered boundaries in PBEsol, on the same structures and by the same formula. Of those, 95 had a guest, and 183 were drawn at random. It gave no result on 2 more. Our DFT code's whole resistance differed from SIESTA's by a median 1.3%, and by at most 20%. In seven null tests, in which the guest was the host's own atom in a shaken supercell, the resistance came within 1.5% of the clean boundary's, and our margin for a real change is twice that. Without the refined run, what the guests add in the main method moved by a median 0.2% of the clean boundary's resistance, and by at most 3%, in 51 cells of 19 cases. A null test at copper's coherent twin was then 3.6% off, so without that run the margin is 7% at a boundary that reflects under a tenth.", "lab_check": "We found no usable measurement of what a known amount of an impurity adds to a boundary's resistance. On elemental metals' clean boundaries this method missed its lab check, as in earlier studies, since real polycrystals resisted up to several times as much.", "doubts": ["Some of these results are doubtful; see the notes after them."], "the_dilute_site": {"about": "In r²SCAN, PBEsol and RPBE, on r²SCAN's structures, scaled to each method's lattice, at a fixed length and at 0 K. A negative energy favours the boundary over the guest's lowest such site in the bulk. In 20 tests, twice the area moved such an energy by about 0.04 eV on average (3 to 6% of the mean size), and by 0.2 eV at most. The lab check above isn't of these energies.", "sort": "an added atom", "distance_from_the_boundary's_plane_A": 3.5, "segregation_energy_eV": {"r²SCAN": -0.12, "PBEsol": -0.1, "RPBE": -0.05}}, "by_coverage": [{"guests_per_nm2": 1.21, "guests'_spacing_along_their_rows_and_between_those_A": [9.8, 8.5], "doubts": ["Some of these results are doubtful; see the notes after them."], "results": {"r²SCAN": {"specific_resistance_fOhm_m2": 0.644, "conductance_per_fOhm_m2": 0.6062, "perfect_crystal's_ballistic_conductance_per_fOhm_m2": 0.994, "percent_of_channels_reflected": 39.0, "program's_estimate_of_the_k_sum's_error_in_the_conductance_percent": 0.8}, "PBEsol": {"specific_resistance_fOhm_m2": 0.567, "conductance_per_fOhm_m2": 0.6491, "perfect_crystal's_ballistic_conductance_per_fOhm_m2": 1.03, "percent_of_channels_reflected": 36.8, "program's_estimate_of_the_k_sum's_error_in_the_conductance_percent": 0.8}, "LAK": {"specific_resistance_fOhm_m2": 0.671, "conductance_per_fOhm_m2": 0.589, "perfect_crystal's_ballistic_conductance_per_fOhm_m2": 0.974, "percent_of_channels_reflected": 39.6, "program's_estimate_of_the_k_sum's_error_in_the_conductance_percent": 0.8}}, "clean_boundary's_specific_resistance_fOhm_m2": {"r²SCAN": 0.588, "PBEsol": 0.516, "LAK": 0.612}, "added_resistance_fOhm_m2": {"r²SCAN": 0.056, "PBEsol": 0.051, "LAK": 0.059}, "added_as_percent_of_the_clean": {"r²SCAN": 10, "PBEsol": 10, "LAK": 10}, "agreement": "All 3 methods with a value have it raise the resistance, by 10%.", "in_r²SCAN": {"guest's_neighbours_within_1.25_times_its_shortest_bonds_A": {"Al": [1.67, 1.68]}, "widening_over_the_clean_boundary_A": 0.04, "grains'_slide_from_the_start_A": 0.04, "largest_change_in_a_distance_under_3.5_A_from_the_start_A": 0.12, "guest's_Bader_charge_e": "left out, as the program doubted its basins"}, "notes_on_the_results": {"doubts": ["In r²SCAN and PBEsol and LAK this cell or the clean one lacks the second, refined self-consistent run, so their difference is less sure."]}}], "the_boundary": {"about": "In r²SCAN, for the clean boundary in the periodic bicrystal. A bond joins unlike atoms within 3.2 Å. An atom is disturbed if its neighbours lie, as a root mean square, over a tenth of the shortest bond from their places in either grain. So small an energy is sensitive to the k-points. ", "lattice_constants_A": [6.001, 6.001, 4.8], "energy_J_m2": 0.232, "excess_volume_A3_per_A2": 0.06, "repeat's_area_A2": 82.8, "the_boundary's_plane_is": "no mirror or glide plane", "disturbed_atoms_per_nm2": 41.1, "net_bonds_missing_per_nm2": -7.3, "shortest_distances_A": {"bicrystal": {"Al–Al": 2.61, "Al–Cu": 2.39, "Cu–Cu": 2.39}, "bulk": {"Al–Al": 2.7, "Al–Cu": 2.56, "Cu–Cu": 2.4}}}, "structure_at_1.21_guests_per_nm2": {"guest's_place_among_the_atoms_between_counted_from_0": 32, "repeat_in_the_plane_A": [[8.4873, 4.8752, 0.0], [0.0, 9.7504, 0.0]], "lower_crystal": {"fills_the_heights_below_A": 3.459, "vectors_A": [[0.0, 4.8752, 0.0], [-8.4873, 0.0, 0.0], [4.2436, -1.1814, 2.089]], "atoms_A": [["Cu", 3.228, 4.833, 5.881], ["Cu", 3.228, 3.652, 7.97], ["Al", 1.106, 8.447, 6.546], ["Al", 5.35, 4.913, 7.305], ["Al", 3.998, 7.271, 5.881], ["Al", 2.457, 6.089, 7.97]]}, "atoms_between_A": [["Cu", 3.228, 10.89, 3.788], ["Al", 2.47, 3.576, 3.793], ["Cu", 3.228, 6.01, 3.792], ["Al", 2.463, 8.45, 3.789], ["Cu", 7.474, 10.895, 3.774], ["Al", 8.243, 13.332, 3.774], ["Cu", 7.475, 6.02, 3.774], ["Al", 8.242, 8.457, 3.776], ["Al", 5.355, 4.76, 4.454], ["Al", 5.344, 9.638, 4.448], ["Al", 1.111, 6.093, 5.204], ["Al", 1.109, 1.249, 5.201], ["Cu", 7.461, 9.723, 5.856], ["Al", 6.72, 12.164, 5.865], ["Cu", 7.486, 4.849, 5.858], ["Al", 6.66, 7.309, 5.82], ["Cu", 3.241, 4.83, 5.901], ["Al", 3.97, 7.268, 5.893], ["Cu", 3.218, 9.713, 5.889], ["Al", 4.026, 2.413, 5.86], ["Al", 1.108, 8.422, 6.492], ["Al", 1.108, 3.595, 6.512], ["Al", 5.354, 4.923, 7.298], ["Al", 5.35, 9.8, 7.301], ["Al", 8.085, 6.163, 7.871], ["Al", 8.282, 11.007, 7.914], ["Al", 2.623, 10.98, 7.94], ["Cu", 7.498, 8.541, 7.95], ["Cu", 7.484, 13.39, 7.959], ["Cu", 3.226, 8.493, 7.999], ["Al", 2.473, 6.07, 8.003], ["Cu", 3.207, 3.636, 8.014], ["H", 1.086, 0.948, 8.55], ["Al", 5.348, 7.254, 8.632], ["Al", 5.362, 12.149, 8.64], ["Al", 1.107, 8.393, 9.29], ["Al", 1.087, 3.785, 9.404], ["Al", 6.745, 9.879, 9.851], ["Al", 6.764, 4.95, 9.895], ["Al", 3.893, 9.7, 10.049], ["Al", 3.888, 4.787, 10.129], ["Cu", 3.191, 2.375, 10.149], ["Cu", 3.231, 7.239, 10.167], ["Cu", 7.431, 7.372, 10.16], ["Cu", 7.415, 12.26, 10.265], ["Al", 1.061, 6.138, 10.95], ["Al", 1.147, 1.474, 11.213], ["Al", 5.242, 11.59, 11.403], ["Al", 5.39, 6.624, 11.424], ["Al", 0.256, 8.807, 11.844], ["Al", 8.402, 8.753, 11.938], ["Cu", 5.889, 9.114, 11.975], ["Cu", 6.313, 4.115, 12.149], ["Al", 3.227, 8.409, 12.34], ["Cu", 3.146, 5.97, 12.371], ["Al", 3.127, 3.294, 12.414], ["Al", 7.438, 11.141, 12.985], ["Al", 7.427, 6.16, 13.274], ["Cu", 1.145, 7.379, 13.628], ["Cu", 1.041, 2.533, 13.665], ["Cu", 5.247, 7.431, 13.736], ["Cu", 5.249, 12.296, 13.753], ["Al", 1.803, 9.937, 13.927], ["Al", 1.634, 4.97, 13.941], ["Al", 4.686, 4.986, 13.959], ["Al", 4.546, 9.963, 13.97], ["Al", 7.415, 13.472, 14.535], ["Al", 7.353, 8.741, 14.534], ["Al", 3.163, 7.308, 15.189], ["Al", 3.144, 2.48, 15.2], ["Cu", 1.047, 8.566, 15.87], ["Al", 0.245, 1.284, 15.913], ["Al", 0.25, 6.184, 15.914], ["Cu", 1.007, 3.686, 15.915], ["Cu", 5.26, 8.593, 15.924], ["Al", 6.073, 11.066, 15.942], ["Al", 6.056, 6.199, 15.952], ["Cu", 5.275, 3.703, 15.955], ["Al", 3.143, 9.879, 16.581], ["Al", 3.143, 5.008, 16.583], ["Al", 7.405, 13.38, 17.357], ["Al", 7.384, 8.507, 17.369], ["Cu", 1.024, 9.763, 17.989], ["Al", 1.79, 7.326, 17.993], ["Cu", 1.022, 4.893, 18.004], ["Al", 1.787, 2.452, 17.999], ["Al", 4.49, 7.339, 18.009], ["Al", 4.49, 12.209, 18.012], ["Cu", 5.268, 4.9, 18.019], ["Cu", 5.267, 9.778, 18.012], ["Al", 7.392, 6.152, 18.676], ["Al", 7.391, 11.034, 18.675], ["Al", 3.141, 9.693, 19.424], ["Al", 3.139, 4.816, 19.423], ["Cu", 5.266, 10.948, 20.095], ["Al", 6.041, 8.508, 20.103], ["Cu", 5.264, 6.073, 20.095], ["Al", 6.041, 3.633, 20.107], ["Cu", 1.021, 1.19, 20.089], ["Al", 0.251, 8.504, 20.093], ["Cu", 1.022, 6.069, 20.094], ["Al", 0.254, 3.629, 20.097], ["Al", 3.142, 7.323, 20.778], ["Al", 3.142, 2.444, 20.777]], "upper_crystal": {"fills_the_heights_above_A": 21.135, "vectors_A": [[0.0, -4.8752, 0.0], [8.4873, 0.0, 0.0], [-4.2436, 1.1814, 2.089]], "atoms_A": [["Cu", 5.266, 9.758, 18.002], ["Cu", 5.266, 10.939, 20.091], ["Al", 7.388, 6.144, 18.667], ["Al", 3.144, 9.678, 19.425], ["Al", 4.495, 7.32, 18.002], ["Al", 6.036, 8.502, 20.091]]}}, "notes_on_the_results": {"doubts": ["Its disturbed atoms lie in separate layers, or spread over more than 9 Å, so it may include a fault beside the named boundary, and its values are those of the whole.", "Few or none of the search's random starts led straight to this form, so a lower one may well exist."]}, "run_times": ["r²SCAN relaxation between two leads, in our DFT code (179 atoms): 13 s on one H200.", "r²SCAN relaxation of a bicrystal and its third vector, in our DFT code, 2 runs (138 to 139 atoms): 59 to 75 s each on 32 vCPUs (AMD EPYC).", "r²SCAN relaxation between two leads, in our DFT code (180 atoms): 312 s on 32 vCPUs (AMD EPYC 9755).", "r²SCAN transmission in our DFT code, 2 runs (275 to 276 atoms): 317 to 390 s each on one H100.", "PBEsol transmission in our DFT code, 2 runs (275 to 276 atoms): 306 to 323 s each on one H100.", "LAK transmission in our DFT code, 2 runs (275 to 276 atoms): 365 to 427 s each on one H100."]}